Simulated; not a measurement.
{"formula": "Rb2MnSe2", "space_group": "Ibam", "property": "lattice thermal conductivity", "of": {"temperature_K": 600}, "method": {"name": "the phonons' Boltzmann equation with three-phonon, four-phonon and isotope scattering but none by spins, and wave-like tunnelling between branches, on forces from r²SCAN+rVV10", "program": "The DFT code, phono3py 4.13 and FourPhonon 1.3, with our own scripts for the force constants", "known_error": "In our tests near 300 K, some in PBEsol, crystals that were too anharmonic for this method or had imaginary modes came out at 0.3 to 4 times the measured value."}, "notes": ["The forces are those of the antiferromagnetic state that was calculated, at 0 K. Heat that the spins carry is left out, and so is their scattering of phonons. That scattering would lower the lattice's part, above all where the spins are disordered. In our test at 300 K, MnF₂, MnO and MnTe, and NiO and Fe₂O₃ with a U, came out at 0.7 to 1.4 times their measured conductivities, but Cr₂O₃ at 3.4 times.", "Wavevectors q are in the reciprocal axes of the conventional cell. After ≡ comes the shortest equivalent one.", "The remaining notes are on the crystal's structure and ground state.", "Without a U, the gap in r²SCAN+rVV10 of a compound with moments on an open d shell can be several times too narrow.", "r²SCAN+rVV10 can choose the wrong magnetic order, or give one to a crystal that really has none."], "caution": "Some of these results are doubtful; see the notes after them.", "values": {"conductivity_W_per_m_K": null}, "structure": {"cell": {"a": 7.274, "b": 13.673, "c": 6.466}, "sites": [["Rb", "8j", 0.1624, 0.3532, 0], ["Mn", "4a", 0, 0, 0.25], ["Se", "8j", 0.1888, 0.1023, 0]], "relaxed_in": "r²SCAN+rVV10", "starting_structure": "a measured one from the Crystallography Open Database"}, "ground_state": {"method": "r²SCAN+rVV10", "program": "dft", "energy_above_hull_meV_per_atom": 0, "magnetic_order": "antiferromagnetic"}, "notes_on_the_results": {"notes": ["The conductivity isn't settled, since in displacements as large as thermal motion's at 600 K the cubic forces are 36.3% of the harmonic ones, and we trust force constants of the lattice at rest only up to 30%. Its phonons' widths are on average 7.1% of their frequencies. The fitted force constants give no imaginary phonon.", "The solution itself came to 0.60 W/(m K), as a mean over directions. That and the figures below may be far off, and count as no values. In our tests, crystals that were too anharmonic mostly came out at 0.4 to 0.9 times their measured conductivities, but CuI at 4 times. The force constants were fitted to the forces in 128 randomly displaced supercells, with Born charges found by perturbation theory with PBEsol+U, on the crystal as relaxed in that, with a U of 3.9 eV on Mn.", "By direction, the solution came to 0.50 W/(m K) along a, 0.42 along b and 0.89 along c.", "The heat capacity is 1.28 MJ/(m³ K). In displacements as large as classical thermal motion's, the cubic forces are 36% of the harmonic ones. The strongest bonds set that figure, which says little of a loosely held atom. Over all the modes, most of which carry little heat, the phonons' widths are on average 7.1% of their frequencies, and would be 4.5% without four-phonon scattering. Four-phonon collisions make 21% of the scattering of those that carry the heat.", "Half of the heat is carried by phonons below 30 cm⁻¹, and nine tenths below 85, in a spectrum that reaches 236 and whose widest gap runs from 125 to 154. Half is carried by free paths of over 6.1 nm, in modes that hold 1.6% of the heat capacity. Half is carried by phonons that are faster than 1.5 km/s, and half by those that live longer than 3.3 ps. These medians follow whichever modes still carry the heat, so more scattering can raise them. Those figures are of the mean over directions. In the worst one, half of the heat is carried by modes that hold 0.71% of the heat capacity, and the carriers' velocities have a median component that way of 0.97 km/s, and their lifetimes a median of 2.4 ps. In the best, those are 1.2%, 1.3 km/s and 2.6 ps.", "By frequency, in steps of 20 cm⁻¹ from zero, the shares of the heat are 30, 36, 13, 9, 6 and 3%, with 4% above 120. By branch, counted from the lowest at each wavevector, the first 6 carry 24, 26, 24, 3, 2 and 2%, and the other 24 together 20%.", "These are the 8 modes with the largest shares of the heat on this mesh of 990 wavevectors, each with its number of equivalent wavevectors, its frequency, speed and lifetime, and their joint share: branch 3 at q = (1/9, 1/5, 1/11), ×8, 24 cm⁻¹, 2.8 km/s, 7.7 ps, 2.0%; branch 3 at q = (0, 0, 1/11), ×2, 17 cm⁻¹, 3.6 km/s, 14 ps, 1.9%; branch 2 at q = (1/9, 0, 0), ×2, 9 cm⁻¹, 1.7 km/s, 56 ps, 1.8%; branch 3 at q = (0, 1/5, 1/11), ×4, 19 cm⁻¹, 2.8 km/s, 12 ps, 1.7%; branch 2 at q = (0, 0, 1/11), ×2, 8 cm⁻¹, 1.7 km/s, 56 ps, 1.7%; branch 3 at q = (1/9, 0, 1/11), ×4, 22 cm⁻¹, 3.2 km/s, 8.9 ps, 1.7%; branch 1 at q = (1/9, 1/5, 0), ×4, 10 cm⁻¹, 1.5 km/s, 32 ps, 1.4%; branch 1 at q = (0, 1/5, 1/11), ×4, 10 cm⁻¹, 1.6 km/s, 29 ps, 1.3%. The modes nearest Γ also stand for the longer waves that the mesh misses, so their shares, and those of the lowest frequencies, depend on the mesh. The four-phonon rates are sampled at random, so the lifetime and share of a mode that is scattered mostly that way can be far off.", "It would be 25% higher without four-phonon scattering, the same with one isotope of each element, and 1% lower by relaxation times, which treat every collision as resisting the flow. Tunnelling between modes gives 25% of it, or 0.15 W/(m K), which is left out of the shares of the heat above. Our own correction for the longest sound waves, which phono3py's mesh samples poorly, gives 7% of the conductivity. In grains of 100 nm, whose walls scatter every phonon, it is 0.54 W/(m K), or 90% as much. That includes 0.15 W/(m K) of tunnelling, which was calculated again with the walls' scattering added to the modes' widths. Of the heat in those grains, tunnelling aside, half is carried below 33 cm⁻¹ and nine tenths below 90, and the lowest three branches carry 69%. With tunnelling, the conductivity within such a grain is 0.44 W/(m K) along a, 0.38 along b and 0.81 along c. Tunnelling isn't calculated again for the mean values without four-phonon scattering and with one isotope of each element, but is held at 0.15 W/(m K).", "By the fitted force constants, the lowest optical mode at Γ is 58 cm⁻¹, with 83% of its kinetic energy on Se and 17% on Rb; and the lowest mode of the waves that double the cell, at the zone-boundary point q = (0, 0, 1) ≡ (0, 1, 0), is 16 cm⁻¹, moving the atoms mostly along c, with 44% of its kinetic energy on Se, 41% on Rb and 15% on Mn. Under 40 cm⁻¹ the fit can be off by tens of cm⁻¹, and can hide a weak instability. A mode can be low because its atoms are heavy, so these shares needn't show which atom is held most loosely.", "At 600 K its phonons are strongly damped. Heat then also shifts their frequencies, which is left out, and can change the value by a third or more.", "A separate calculation of its harmonic spectrum, by frozen waves, found no imaginary mode at its own wavevectors."]}, "run_times": {"this_property": ["Drawing of randomly displaced supercells: 1 s on 4 vCPUs (AMD EPYC).", "r²SCAN+rVV10 single point, 132 runs (spin-polarised): from 13 s (40 atoms, 4 k-points) to 61 s (50 atoms, 12 k-points) on 16 vCPUs (AMD EPYC), summing to 56 min.", "PBEsol+U single point, 2 runs (10 atoms, spin-polarised): 15 s (32 k-points) and 31 s (135 k-points) on 4 vCPUs (AMD EPYC).", "PBEsol+U relaxation (10 atoms, 32 k-points, spin-polarised, 5 steps): 29 s on 4 vCPUs (AMD EPYC).", "PBEsol+U single point with band energies (10 atoms, 135 k-points, bands at 61 k-points, spin-polarised): 19 s on 16 vCPUs (AMD EPYC).", "PBEsol+U single point with band energies (10 atoms, 135 k-points, bands at 16 k-points, spin-polarised): 39 s on 4 vCPUs (AMD EPYC).", "PBEsol+U DFPT permittivity and Born charges with their ground state (10 atoms, 48 k-points, further k-points of its own for the field's response, spin-polarised): 45 s on 16 vCPUs (AMD EPYC).", "phono3py and FourPhonon, phonon Boltzmann transport with three-phonon scattering and randomly sampled four-phonon processes, after a fit of force constants to given forces (10 atoms, 990 three-phonon q-points): 3.5 min on 16 vCPUs (AMD EPYC).", "Together these used 16 vCPU-hours."]}}